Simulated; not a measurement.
{"formula": "Mg2NiZn", "space_group": "Imm2", "property": "optical response and colour of a metal", "method": {"name": "r²SCAN", "program": "dft", "known_error": "In our tests on 21 metals, its reflectance near 633 nm missed the measured one by 4 percentage points in the median, but by 19 to 28 in copper, TiN and AuAl₂, and in an earlier test by 38 in VN."}, "notes": ["The spectrum is that of independent particles, without local fields or spin–orbit coupling. The free electrons' damping isn't calculated, but taken as 0.1 eV. The transitions between bands are smeared by 0.1 eV, and their lifetimes, which would smooth peaks and dips, are left out.", "A reflectance is a flat surface's at normal incidence, and the colour is that of its mirror reflection in daylight. They and ε are means over polarisations. The film is free-standing and has that mean ε, and the sunlight is AM1.5G. The sphere is far smaller than the wavelength, and a value for a range is a mean over photon energy. The dip is the lowest clear local minimum from 390 to 750 nm, and its place is only rough.", "The lowest plasmon is taken as the first energy at which ε₁ rises through zero with an ε₂ under 2, or under 5 if that zero is sharp. The strongest peak of energy loss can lie far higher. Over 8 eV ε₁ often grazes zero, so the plasmon can be many eV wide, and another zero could have counted. Its energy hasn't been tested against measurement."], "structure": {"cell": {"a": 3.136, "b": 4.419, "c": 8.98}, "sites": [["Mg", "2a", 0, 0, 0], ["Mg", "2b", 0, 0.5, 0.2148], ["Ni", "2a", 0, 0, 0.4752], ["Zn", "2b", 0, 0.5, 0.7716]], "relaxed_in": "r²SCAN", "starting_structure": "a calculated one from the Alexandria database"}, "values": {"unscreened_plasma_energy_of_free_electrons_eV": 5.71, "least_unscreened_plasma_energy_over_polarisations_eV": 5.38, "polarisation_of_plasmon_and_onset": "along b", "lowest_plasmon_eV": 12.46, "interband_onset_eV": null, "reflectance_percent": {"450 nm": 66, "550 nm": 62, "633 nm": 53, "650 nm": 52}, "permittivity_at_633_nm": {"ε1": 5.5, "ε2": 23}, "dip_in_reflectance": {"wavelength_nm": 670, "reflectance_percent": 52}, "interband_ε2": {"0.5 eV": 51, "0.75 eV": 27, "1 eV": 23, "1.25 eV": 17, "1.5 eV": 20, "2 eV": 24, "3 eV": 15, "5 eV": 3.9}, "colour_CIELAB": {"L*": 82, "a*": -5, "b*": -5, "C*": 7}, "sunlight_absorbed_by_an_opaque_piece_percent": 36, "daylight_through_a_10_nm_film_percent": 14, "width_of_hyperbolic_range_eV": 0.0, "absorption_of_a_small_sphere_in_water_um2_per_um3": {"400 to 700 nm": 11, "700 to 1350 nm": 6.2}, "mean_interband_ε2_from_800_to_2500_nm": 25}, "ground_state": {"method": "r²SCAN", "program": "dft", "energy_above_hull_meV_per_atom": 76, "magnetic_order": "none"}, "notes_on_the_results": {"notes": ["The free electrons' plasma energy is 5.71 eV (5.6 along a, 6.1 along b and 5.4 along c). The plasmon is given for light polarised along b, where the crystal conducts best. That polarisation's ε₁ first rises through zero at 1.82 eV, but with an ε₂ of 16 that is too damped to count as a plasmon. The lowest zero that is sharp, or has little loss, is the plasmon at 12.46 eV.", "Up to 8 eV, the mean ε₂ of the transitions between bands has a local peak of 32 at 2.3 eV. For light polarised along b, the ε₂ of the transitions between bands is already over 1 at 0.3 eV, the lowest energy that is looked at, so no onset is given. A clear window, in which it stays under 1 just above the plasmon, is looked for only where the plasmon lies under 5 eV.", "At 633 nm, depending on the polarisation, it reflects 53% along a, 50% along b and 57% along c, a contrast of 7 points.", "Between 0.5 and 5 eV, a small sphere of it in water absorbs with its most prominent peak at 1.80 eV, where its cross-section for each volume is 8.7 μm² per μm³ and ε is −0.70 + 16i for the polarisation that absorbs most. By 5 eV that cross-section has risen further, to 114. The sphere's plasmon needs ε₁ near −3.5 and a small ε₂.", "From 1.32 eV to 1.84 eV, ε₁ is negative for one polarisation and positive for another, and that is the widest of several such stretches. But to count as hyperbolic it has to be larger in size than ε₂ in both, and no such range is 0.05 eV wide. Within that stretch it comes nearest at 1.53 eV, where ε is 5.1 + 18i along a, −5.4 + 19i along b and −2.7 + 28i along c.", "The remaining notes are on the crystal's structure and ground state.", "The crystal's relaxation began in space group Cm with 4 atoms in the primitive cell, and ended within 0.03 Å of the higher symmetry of space group Imm2."]}, "run_times": {"this_property": ["r²SCAN single point with independent-particle optics (4 atoms, 960 k-points, 480-point k-mesh for the optics, 51 bands, k·p interpolation between the k-points): 58 s on 4 vCPUs (AMD EPYC)."]}}